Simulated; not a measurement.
{"formula": "Sc3Ir2Ga", "space_group": "P4/mmm", "property": "electric field gradients and quadrupole couplings", "method": {"name": "r²SCAN", "program": "dft", "known_error": "These runs use's own PAW data, which differ from the ground state's."}, "notes": ["The gradients are for atoms at rest. Vzz is the tensor's principal value of largest size. A coupling is the size of eQVzz/h, for the isotope's tabulated quadrupole moment Q (Stone, IAEA, INDC(NDS)-0833, 2021). A site's number counts its element's sites in the structure's order.", "Spin–orbit coupling is left out, which can move the gradients at and beside Ir. In our tests it moved some heavy elements' by next to nothing, and Bi's in Bi₂Se₃ by over half."], "caution": "Some of these results are doubtful; see the notes after them.", "structure": {"cell": {"a": 3.24, "c": 9.852}, "sites": [["Sc", "1a", 0, 0, 0], ["Sc", "2g", 0, 0, 0.3241], ["Ir", "2h", 0.5, 0.5, 0.1657], ["Ga", "1d", 0.5, 0.5, 0.5]], "relaxed_in": "r²SCAN", "starting_structure": "a calculated one from the Alexandria database"}, "values": {"sites": {"Sc1": {"Vzz_1e21_V_per_m2": -0.19, "asymmetry": 0.0, "isotope": "45Sc", "quadrupole_coupling_size_MHz": 0.999, "highest_NQR_line_MHz": 0.214}, "Sc2": {"Vzz_1e21_V_per_m2": 0.24, "asymmetry": 0.0, "isotope": "45Sc", "quadrupole_coupling_size_MHz": 1.29, "highest_NQR_line_MHz": 0.276}, "Ir": {"Vzz_1e21_V_per_m2": -3.59, "asymmetry": 0.0, "Vzz_axis": "along c", "isotope": "191Ir", "quadrupole_coupling_size_MHz": 70.7, "highest_NQR_line_MHz": 35.4}, "Ga": {"Vzz_1e21_V_per_m2": 1.8, "asymmetry": 0.0, "isotope": "69Ga", "quadrupole_coupling_size_MHz": 7.43, "highest_NQR_line_MHz": 3.72}}}, "ground_state": {"method": "r²SCAN", "program": "dft", "energy_above_hull_meV_per_atom": 6, "magnetic_order": "none"}, "notes_on_the_results": {"notes": ["At Ir, a coarser mesh of k-points changes the gradient by 5%.", "By Löwdin's projections in the DFT code, Ir's d orbitals hold 8.10 electrons, and dxy + dx²−y² − (dxz + dyz)/2 − dz² is −0.03, with z along the axis of Vzz. These counts move charge from anions to cations, so they compare only between sites with like neighbours, and to about 0.03 electron. A positive imbalance makes Vzz more positive, but uneven p orbitals, which aren't counted, often outweigh it.", "The gradient at Ir is less sure than the known error says.", "At Sc1, Sc2 and Ga, a coarser mesh of k-points may change the gradient by up to a quarter, or by 0.04 × 10²¹ V/m² where it is small."]}, "run_times": {"this_property": ["r²SCAN single point with electric field gradients (6 atoms, 3,888 k-points): 1.8 min on 4 vCPUs (Intel Xeon).", "r²SCAN single point with electric field gradients on a coarser k-mesh as a check (6 atoms, 1,800 k-points): 24 s on 4 vCPUs (Intel Xeon).", "r²SCAN single point (6 atoms, 864 k-points): 12 s on 4 vCPUs (AMD EPYC).", "Together these used 9.7 vCPU-minutes."]}}